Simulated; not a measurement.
{"formula": "Ba2BeAs2", "space_group": "Ibam", "property": "refractive index and optical absorption", "method": {"name": "r²SCAN+rVV10 by independent particles, moved to HSE06's gap, without excitons, local fields, phonons or spin–orbit coupling", "program": "dft", "known_error": "In our tests on 54 crystals with direct gaps over 1.2 eV, it missed the refractive index measured below the gap by 3% on average, while Abbe numbers were about a quarter too high, and absorption near the edge was often only half the measured."}, "notes": ["The onsets share the error of HSE06's gap. In our tests on 150 semiconductors to which it gave 1 to 4 eV, HSE06 missed the measured gap by 0.3 eV on average, and was up to about 1 eV too narrow in ionic ones.", "Coordinates of k are in the reciprocal axes of the conventional cell."], "caution": "Some of these results are doubtful; see the notes after them.", "structure": {"cell": {"a": 6.778, "b": 13.286, "c": 6.303}, "sites": [["Ba", "8j", 0.1963, 0.3613, 0], ["Be", "4a", 0, 0, 0.25], ["As", "8j", 0.1855, 0.1002, 0]], "relaxed_in": "r²SCAN+rVV10", "starting_structure": "a guess, made by putting other elements into another crystal's structure, and relaxing or resizing it with learned potentials"}, "values": {"refractive_index_at_long_wavelengths": 2.99, "electronic_permittivity": 8.94, "refractive_index_at_589_nm": 3.57, "refractive_index_at_589_nm_by_polarisation": {"along a": 3.51, "along b": 3.55, "along c": 3.66}, "birefringence_at_long_wavelengths": 0.266, "birefringence_at_589_nm": 0.151, "abbe_number": null, "onset_of_direct_absorption_at_1_per_μm_eV": 1.17, "onset_above_band_gap_eV": 0.11, "onset_of_direct_absorption_at_10_per_μm_eV": 2.15, "direct_absorption_at_589_nm_per_μm": 8.7, "efficiency_of_an_ideal_solar_cell_0.5_μm_thick_by_direct_absorption_percent": 28.2}, "ground_state": {"method": "r²SCAN+rVV10", "program": "dft", "energy_above_hull_meV_per_atom": 0, "magnetic_order": "none"}, "notes_on_the_results": {"notes": ["Every transition is moved up by 0.33 eV, which makes the least direct gap 1.12 eV, as in HSE06. The band gap in HSE06 is 1.06 eV, and without phonons nothing is absorbed between the two.", "The transition across r²SCAN+rVV10's least direct gap, at the zone-boundary point k = (0, 1, 0), is allowed: its Kane energy 2|p|²/m is 1.35 eV, as a mean over polarisations (0.00 along a, 0.00 along b and 4.1 along c).", "Some polarisation reaches 1 per μm at 1.13 eV, and at 1.58 eV all of them do, a spread of 0.45 eV. By axis, it is first reached at 1.42 eV along a, 1.58 eV along b and 1.13 eV along c.", "Up to 8 eV, the mean ε₂, smoothed by 0.1 eV, has a peak of 11 at 4.7 eV.", "Light of 589 nm lies above the direct gap, so the index there is the real part of a complex one, which we haven't tested and which can change fast with the wavelength. The mean index rises by 0.2108 from 656 to 486 nm, for an Abbe number of 12.2, which doesn't count, since the crystal absorbs at or near those wavelengths.", "Sunlight (AM1.5G) offers 45.3 mA/cm² above the band gap of 1.06 eV, of which a film 500 nm thick on a mirror, with no reflection at its front, absorbs 40.2 by direct transitions. With only the radiative loss of a perfect absorber with that gap, a film's efficiency would be 28.2%.", "The remaining notes are on the crystal's structure and ground state.", "At its size, the gap in r²SCAN+rVV10 is typically 20 to 40% too narrow, by our tests, and can be under half the real one."]}, "run_times": {"this_property": ["HSE06 single point with band energies, 2 runs (10 atoms, 48 k-points): 17 s (bands at 2 k-points) and 27 s (bands at 1 k-point) on 16 vCPUs (Intel Xeon).", "r²SCAN+rVV10 single point with independent-particle optics (10 atoms, 128 k-points, 123 bands, k·p interpolation between the k-points): 2.0 min on 4 vCPUs (Intel Xeon).", "r²SCAN+rVV10 single point with independent-particle optics (10 atoms, 128 k-points, 1 k-point for the optics, 36 empty bands): 61 s on 4 vCPUs (Intel Xeon).", "Together these used 24 vCPU-minutes."]}}